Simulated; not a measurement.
{"fragment": "Ta(CH3OH)(CH3O)2(NH2)", "formula": "TaC3H12NO3", "face": "ε-TaN(10-11)", "about": "Part of a network of reactions for the thermal atomic layer deposition of TaN on itself. The slab was cut from the crystal at rev-vdW-DF2's lattice (a = 5.210, c = 2.913 Å), and is 9.2 Å thick, with its lowest 58% of atoms held and N outermost. In rev-vdW-DF2 it had the lowest surface energy of 12 endings with the film's own formula, of 4 low-index faces that aren't polar, each in its smallest cell. In rev-vdW-DF2's tests of this slab with Cl, CO and an adatom, a finer k-mesh than the energies' moved an energy of adsorption by up to 0.02 eV (0.7%), a wider cell (where the site was the same) by 0.006 eV (0.3%), and more held layers by 0.03 eV (1.1%), where the percentages are of those energies' mean size. Vibrations are taken on a rigid slab, so by the reduced mass the stretch of a bond to one of its N, other than H's, can be a quarter or more too low. The film is taken to be this form of the crystal, though it may grow in another, or be amorphous.", "method": "Plane-wave PAW DFT. rev-vdW-DF2 made the structures and vibrations, from starts that learned potentials proposed, and r²SCAN+rVV10, optB88-vdW and RPBE are single points on those structures. optB88-vdW is close kin to rev-vdW-DF2, so their agreement shows little, and RPBE has no dispersion, so it binds large fragments too weakly. A star marks what is adsorbed. Each fragment is alone in its cell on a clean face, where a film that grows is crowded and rough. Energies are electronic, with no zero-point energy unless they say so. The slab is Ta48N48, with its lowest 56 atoms held, in a cell of 1.12 nm² by 27.5 Å, with a dipole correction. Its k-mesh is 2×2 shifted for structures and 3×3 shifted for energies, which are extrapolated from a Gaussian smearing of 0.2 eV. Each energy had a search for lower electronic states. rev-vdW-DF2's also tested for a magnet, and the other methods have spin only where it found one. Free molecules and solids were relaxed in rev-vdW-DF2 too, in cells and meshes of their own, and each method has one cutoff for them and the slab. Atoms count as bonded within 1.22 times the sum of their covalent radii plus 0.1 Å, and hollows of different stacking aren't told apart. Wavenumbers are with the slab held still, so by the reduced mass the stretch of a bond to one of its atoms is too low, by up to about half where that atom is much the lighter.", "search": "The learned potential PET-MAD relaxed 112 starts, which were made by docking it at random sites. It then tried 96 changes to the lowest. Another learned potential relaxed 144 more starts. DFT relaxed 5 of the proposed structures.", "known_errors": ["Against 9 binding energies of H, O and small molecules on Ru, Rh and Ir, derived from measurements, the mean absolute error was 0.33 eV (29% of the mean size) in rev-vdW-DF2, 0.49 (43%) in r²SCAN+rVV10, 0.33 (29%) in optB88-vdW and 0.29 (25%) in RPBE. In rev-vdW-DF2, all of them were too strong. RPBE's error is mostly that of NH₃ and two alkanes, which it binds too weakly or not at all. In rev-vdW-DF2, 7 differences between them of over 0.2 eV (0.61 on average) were 25% off, and 100% had the right sign. So rev-vdW-DF2 missed our pass mark (0.2 eV and 25%, with differences under 50% off and 85% right in sign). Trends between faces are barely tested. No measured case had a halogen, a precursor or a large ligand, or was on Mo or a compound.", "In all 26 whole reactions that were checked against tabulated enthalpies (of metal halides, carbonyls and RuO₄), all four methods put the way from the gaseous precursor to the film too far uphill, by a mean 1.6 to 1.9 eV a molecule (47% to 57% of the mean size). Their spread doesn't show this error, and how it's shared among the steps is unknown.", "A random 75 early fragments were searched again, about three times as hard and from another seed. In rev-vdW-DF2 that found a state over 0.1 eV lower (3% of a mean formation energy) in 6 of them, by at most 0.8 eV. The larger ones among them had had about 50 to 65 starts on PET-MAD, where later ones have 112."], "first_starts_that_became_something_else_on_PET-MAD": {"Ta(CH3O)2(NH2)* + CH3OH*": 14, "Ta(CH3OH)(CH3O)(NH2)* + CH3O*": 9, "Ta(CH3O)3(NH2)* + H*": 5, "Ta(CH3OH)(CH3O)2* + NH2*": 3, "others": 1}, "formation_energy_eV": {"reaction": "Ta(solid) + 3 CH4(g) + 3 H2O(g) + NH3(g) → Ta(CH3OH)(CH3O)2(NH2)* + 4.5 H2(g)", "rev-vdW-DF2": -2.33, "r²SCAN+rVV10": -2.55, "optB88-vdW": -2.79, "RPBE": 0.7, "range": "3.49 eV, 167% of their mean size (0.46 eV without RPBE)", "signs": "differ, but only by RPBE's"}, "in_rev-vdW-DF2": {"bonded": "Ta to 1 N and 4 Ta; O to 1 Ta (×2); N to 1 Ta", "bonds_to_the_slab_Å": {"Ta1–N(s)": [2.16], "Ta1–Ta(s)": [2.75, 3.01, 3.31, 3.36], "O12–Ta(s)": [2.12], "O17–Ta(s)": [2.15], "N18–Ta(s)": [2.28]}, "own_bonds_Å": {"Ta1–O6": 2.16, "C2–O6": 1.45, "Ta1–O12": 2.1, "C8–O12": 1.43, "Ta1–O17": 2.07, "C13–O17": 1.43, "Ta1–N18": 2.18}, "bader_charge_e": -0.26, "bader_charges_e": {"Ta1": 1.67, "C2": 0.44, "O6": -1.14, "C8": 0.47, "O12": -1.16, "C13": 0.47, "O17": -1.17, "N18": -1.3}, "work_function_eV": {"clean": 4.28, "with_it": 2.79}, "d_band_centre_of_the_bonded_atoms_when_clean_eV": 0.9, "largest_move_of_a_slab_atom_Å": 0.14, "wavenumbers_cm-1": "65 73 92 111 119 137 152 157 161 176 191 212 222 228 237 271 305 320 354 363 382 399 442 482 572 622 711 765 976 986 1017 1060 1124 1129 1134 1135 1150 1282 1403 1411 1412 1414 1426 1433 1434 1446 1448 1504 2888 2904 2909 2923 2984 2987 2990 3001 3008 3053 3350 3427", "poses_and_their_eV_above_it_on_the_structures_mesh": [["Ta to 1 N and 4 Ta; O to 1 Ta (×2); N to 1 Ta", 0.0], ["Ta to 1 N and 4 Ta; O to 1 Ta; N to 1 Ta", 0.02], ["Ta to 1 N and 4 Ta; O to 1 Ta (×2); N to 1 Ta", 0.02], ["Ta to 1 N and 4 Ta; O to 1 Ta (×2); N to 1 Ta", 0.05], ["Ta to 2 N and 4 Ta; O to 1 Ta; N to 2 Ta", 0.29]], "structure_Å": "Ta1 0.00 0.00 1.31; C2 2.67 1.19 2.89; H3 2.91 2.06 2.26; H4 1.98 1.47 3.69; H5 3.59 0.76 3.31; O6 2.00 0.17 2.10; H7 2.63 -0.23 1.42; C8 -1.77 -2.42 2.37; H9 -1.68 -3.50 2.51; H10 -1.74 -1.91 3.35; H11 -2.73 -2.20 1.86; O12 -0.66 -1.98 1.57; C13 -2.84 0.71 2.43; H14 -3.74 0.07 2.49; H15 -3.17 1.75 2.28; H16 -2.26 0.61 3.36; O17 -2.05 0.29 1.31; N18 -0.23 2.13 1.70; H19 0.55 2.71 2.01; H20 -1.04 2.38 2.28; Ta(s) 0.86 0.27 -1.29; Ta(s) -2.57 0.22 -0.77; Ta(s) -0.34 2.83 -0.48; Ta(s) -0.41 -2.37 -0.50; N(s) 1.26 -1.28 0.11"}, "run_times": ["a search for a fragment's poses with the learned potential PET-MAD (116 atoms): 1,587 s on 16 vCPUs (AMD EPYC).", "relaxations with a learned potential, and not DFT (116 atoms): 51 s on one shared H100.", "rev-vdW-DF2 relaxation of a slab, 6 runs (96 to 116 atoms): 72 to 1,496 s each on 16 vCPUs (AMD EPYC, Intel Xeon).", "rev-vdW-DF2 single point on a slab, with a search for lower electronic states, 4 runs (96 to 116 atoms): 88 to 1,298 s each on 16 vCPUs (AMD EPYC, Intel Xeon).", "r²SCAN+rVV10 single point on a slab, with a search for lower electronic states, 2 runs (96 to 116 atoms): 280 to 448 s each on 16 vCPUs (AMD EPYC, Intel Xeon).", "optB88-vdW single point on a slab, with a search for lower electronic states, 2 runs (96 to 116 atoms): 127 to 151 s each on 16 vCPUs (Intel Xeon).", "RPBE single point on a slab, with a search for lower electronic states, 2 runs (96 to 116 atoms): 103 to 245 s each on 16 vCPUs (Intel Xeon).", "rev-vdW-DF2 force constants of an adsorbate by finite differences in the DFT code, 4 runs (116 atoms): 1,046 to 2,012 s each on 16 vCPUs (AMD EPYC, Intel Xeon)."]}